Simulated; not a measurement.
{"formula": "Ca2PbHgCl8", "space_group": "P2/m", "property": "relaxed structure and formation energy", "method": {"name": "r²SCAN+rVV10", "program": "dft"}, "notes": ["A learned potential took the relaxation's first steps, and DFT finished it. No distortion of lower symmetry was looked for, except any that an order of spins or orbitals brings, so the crystal may be unstable against one.", "The values with spin–orbit coupling rest on a further run, with no atom moved. All the others leave it out. In our tests on four compounds of Pb, formation energies lay 0.12 eV per atom below measured enthalpies on average without the coupling, and 0.03 below with it.", "The hull is built from a list of measured and predicted phases of these elements, in the same method. Most of those were relaxed by a learned potential and then loosely by DFT, which in a few left the potential's cell as it was.", "Without spin–orbit coupling, which lowers free atoms of Tl, Pb, Bi and Po, the cohesive energy is too high.", "A label such as Cl1 counts that element's sites, in the structure's order.", "The formation energy is relative to fcc Ca, fcc Pb, solid Hg and Cl₂ molecules.", "Our list of phases has no other structure of this formula, so none was compared.", "Without spin–orbit coupling, the gap in r²SCAN+rVV10 of a halide of Tl or Pb is typically about 10% too narrow."], "values": {"formation_energy_eV_per_atom": -1.934, "energy_above_hull_meV_per_atom": 47, "cohesive_energy_eV_per_atom": 3.5, "band_gap_eV": 2.97, "gap_is_direct": false, "least_direct_gap_eV": 3.3, "density_g_per_cm3": 3.83, "volume_Å3_per_atom": 27.88, "magnetic_order": "none", "formation_energy_with_spin_orbit_eV_per_atom": -1.904, "band_gap_with_spin_orbit_eV": 2.95, "least_direct_gap_with_spin_orbit_eV": 3.28, "dimensions_of_bonding": 3, "is_polar": false, "nearest_neighbours_Å": {"Hg–Cl": 2.66, "Ca–Cl": 2.73, "Pb–Cl": 2.87}, "neighbours": {"Ca": "6 Cl (2 at 2.73 and 4 at 2.74 Å) [CaCl₆ octahedron, angles 77 to 99°]", "Pb": "6 Cl (2 at 2.87 and 4 at 2.88 Å) [PbCl₆ octahedron, angles 79 to 101°]", "Hg": "6 Cl (4 at 2.66 and 2 at 2.74 Å) [HgCl₆ octahedron, angles 87 to 93°]", "Cl1": "2 Ca at 2.74 Å and 1 Pb at 2.87 Å", "Cl2": "2 Ca at 2.73 Å and 1 Hg at 2.74 Å", "Cl3": "1 Hg at 2.66 Å, 1 Ca at 2.74 Å and 1 Pb at 2.88 Å"}, "lowest_mixture_of_other_formulas": [{"formula": "CaCl2", "space_group": "Pbca", "share_of_atoms": 0.5, "formation_energy_eV_per_atom": -2.808, "structure_is_by_analogy": true}, {"formula": "HgCl2", "space_group": "Pnma", "share_of_atoms": 0.25, "formation_energy_eV_per_atom": -0.845, "structure_is_from": "the Materials Project"}, {"formula": "PbCl2", "space_group": "Pnma", "share_of_atoms": 0.25, "formation_energy_eV_per_atom": -1.464, "structure_is_from": "the Materials Project"}], "energy_above_that_mixture_meV_per_atom": 47}, "structure": {"cell": {"a": 6.203, "b": 8.319, "c": 6.483, "beta": 90.24}, "sites": [["Ca", "2i", 0, 0.2571, 0], ["Pb", "1g", 0.5, 0, 0.5], ["Hg", "1h", 0.5, 0.5, 0.5], ["Cl", "2m", 0.2341, 0, 0.8605], ["Cl", "2n", 0.2452, 0.5, 0.8438], ["Cl", "4o", 0.2532, 0.2674, 0.3467]], "relaxed_in": "r²SCAN+rVV10", "before_relaxation": {"source": "a calculated one from the Alexandria database", "space_group": "P2/m", "cell": {"a": 6.373, "b": 8.464, "c": 6.617, "beta": 90.23}, "sites": [["Ca", "2i", 0, 0.2574, 0], ["Pb", "1g", 0.5, 0, 0.5], ["Hg", "1h", 0.5, 0.5, 0.5], ["Cl", "2m", 0.2146, 0, 0.8426], ["Cl", "2n", 0.2264, 0.5, 0.8322], ["Cl", "4o", 0.2709, 0.2663, 0.3319]]}}, "notes_on_the_results": {"notes": ["Through its 6 Cl, Ca shares edges with 2 Ca, and corners with 4 Pb and 4 Hg. Through its 6 Cl, Pb shares edges with 2 Hg, and corners with 8 Ca. Through its 6 Cl, Hg shares edges with 2 Pb, and corners with 8 Ca.", "The CaCl₂ in the mixture lies 10 meV per atom below a measured form, which is in space group Pnnm (COD 1011280).", "No moments survive from a start with parallel spins.", "The band gap is indirect, from the zone-boundary point k = (0.5, 0.5, 0) to the zone-boundary point k = (0.5, 0, −0.5). The least direct gap lies at a point near k = (0.04, 0.04, 0.37). Here k is in the reciprocal axes of the conventional cell."], "on_the_method": {"known_error": "On compounds with a large volume per atom in our tests, it missed measured formation enthalpies by 0.06 eV per atom and volumes by 1.7% on average. Its competing phases and elements may have used any of our builds. Put on one zero, their energies agreed within 0.13 meV per atom in nine of ten, but about one magnetic run in fifty ended in another state."}}, "run_times": {"relaxation_and_ground_state": ["The learned potential PET-MAD, first guess at the structure, which DFT may not use (12 atoms): 15 s on 4 vCPUs (AMD EPYC).", "r²SCAN+rVV10 single point, 2 runs (12 atoms): 10 s (24 k-points) and 25 s (36 k-points, spin-polarised) on 4 vCPUs (Intel Xeon).", "r²SCAN+rVV10 single point (12 atoms, 108 k-points): 14 s on 16 vCPUs (Intel Xeon).", "r²SCAN+rVV10 relaxation (12 atoms, 36 k-points, 6 steps): 18 s on 16 vCPUs (Intel Xeon).", "r²SCAN+rVV10 single point with band energies, 2 runs (12 atoms, 36 k-points): 7 s (bands at 30 k-points) and 10 s (bands at 73 k-points) on 16 vCPUs (Intel Xeon).", "r²SCAN+rVV10 single point with band energies (12 atoms, 36 k-points, bands at 10 k-points): 14 s on 4 vCPUs (Intel Xeon).", "r²SCAN+rVV10+SOC single point with band energies (12 atoms, 24 k-points, bands at 13 k-points): 17 s on 16 vCPUs (Intel Xeon).", "Together these used 22 vCPU-minutes."]}}